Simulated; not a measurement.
{"formula": "Cs2TlVI6", "space_group": "C2/m", "property": "relaxed structure and formation energy", "method": {"name": "r²SCAN+U+rVV10 (U = 1 eV on V)", "program": "our DFT code", "known_error": "On oxides and halides with a U in our tests, it missed measured formation enthalpies by 0.03 eV per atom and volumes by 2% on average. Its competing phases and elements may have used any of our builds. Put on one zero, their energies agreed within 0.13 meV per atom in nine of ten, but about one magnetic run in fifty ended in another state."}, "notes": ["A learned potential took the relaxation's first steps, and DFT finished it. No distortion of lower symmetry was looked for, except any that an order of spins or orbitals brings, so the crystal may be unstable against one.", "The values with spin–orbit coupling rest on a further run, with no atom moved and the spins started along c. All the others leave it out. In our tests on six compounds, our DFT code and VASP differed by 0.01 eV per atom on average in the coupling's effect on the formation energy.", "The hull is built from a list of measured and predicted phases of these elements, in the same method. Most of those were relaxed by a learned potential and then loosely by DFT, which in a few left the potential's cell as it was.", "The energies of the metals with a U, and of O₂, F₂ and Cl₂, each have a shift that is fitted to measured formation enthalpies.", "A label such as I1 counts that element's sites, in the structure's order.", "The formation energy is relative to bcc Cs, hcp Tl, V's fitted energy and solid I₂.", "Our list of phases has no other structure of this formula, so none was compared.", "Its gap is called direct or indirect in the zone of the magnetic cell, which is twice as large as the crystal's primitive cell and folds its bands.", "In our tests on five chlorides and bromides, the gap in r²SCAN with a U was up to 1.5 eV too narrow.", "With spin–orbit coupling a gap in r²SCAN+U+rVV10 is usually too narrow, so it needn't be nearer the real one than the gap without.", "r²SCAN+U+rVV10 can choose the wrong magnetic order, or give one to a crystal that really has none.", "With a U, an order of the d orbitals can distort a crystal far more than it really does."], "caution": "Some of these results are doubtful; see the notes after them.", "values": {"formation_energy_eV_per_atom": -1.083, "energy_above_hull_meV_per_atom": 38, "band_gap_eV": 1.06, "gap_is_direct": false, "least_direct_gap_eV": 1.08, "density_g_per_cm3": 4.89, "volume_Å3_per_atom": 43.59, "magnetic_order": "antiferromagnetic", "kind_of_order_is_decided_in_this_method": true, "net_moment_μB_per_formula_unit": 0.0, "formation_energy_with_spin_orbit_eV_per_atom": -1.057, "band_gap_with_spin_orbit_eV": 0.93, "dimensions_of_bonding": 3, "is_polar": false, "nearest_neighbours_Å": {"V–I": 2.78, "Tl–I": 3.28, "Cs–I": 3.87}, "neighbours": {"Cs": "11 I at 3.87 to 4.67 Å [1 more I at 4.90 Å]", "Tl": "6 I (2 at 3.28 and 4 at 3.31 Å) [TlI₆ octahedron, angles 83 to 97°]", "V": "6 I (2 at 2.78 and 4 at 2.79 Å) [VI₆ octahedron]", "I1": "1 V at 2.78 Å, 1 Tl at 3.28 Å (V–I–Tl 160°) and 3 Cs (1 at 3.87 and 2 at 4.21 Å)", "I2": "1 V at 2.79 Å, 1 Tl at 3.31 Å (V–I–Tl 164°) and 4 Cs at 3.95 to 4.67 Å"}, "lowest_mixture_of_other_formulas": [{"formula": "Cs3V2I9", "space_group": "P6_3/mmc", "share_of_atoms": 0.7, "formation_energy_eV_per_atom": -1.138, "structure_is_by_analogy": true}, {"formula": "TlI", "space_group": "Cmcm", "share_of_atoms": 0.2, "formation_energy_eV_per_atom": -0.724, "structure_is_from": "the Materials Project"}, {"formula": "CsI", "space_group": "Pm-3m", "share_of_atoms": 0.1, "formation_energy_eV_per_atom": -1.802, "structure_is_from": "the Materials Project"}], "energy_above_that_mixture_meV_per_atom": 38}, "structure": {"cell": {"a": 14.587, "b": 8.345, "c": 8.747, "beta": 125.03}, "sites": [["Cs", "4i", 0.2492, 0, 0.7496], ["Tl", "2a", 0, 0, 0], ["V", "2d", 0, 0.5, 0.5], ["I", "4i", 0.2727, 0, 0.2133], ["I", "8j", 0.0334, 0.2642, 0.311]], "relaxed_in": "r²SCAN+U+rVV10 (U = 1 eV on V)", "before_relaxation": {"source": "a calculated one from the Alexandria database", "space_group": "Fm-3m", "cell": {"a": 12.289}, "sites": [["Cs", "8c", 0.25, 0.25, 0.25], ["Tl", "4a", 0, 0, 0], ["V", "4b", 0.5, 0.5, 0.5], ["I", "24e", 0.2732, 0, 0]]}}, "notes_on_the_results": {"notes": ["The crystal's relaxation began in space group Fm-3m with 10 atoms in the primitive cell, and didn't keep that symmetry.", "Through its 6 I, Tl shares corners with 6 V. Through its 6 I, V shares corners with 6 Tl. That count leaves out Cs.", "Occupations of the d shells' natural orbitals, out of 1 for each spin, with U = 1 eV on V: V, majority 0.99 × 2, 0.38, 0.37, 0.13 and minority 0.24 × 2, 0.07, 0.05 × 2.", "The electrons with a U may settle in several states, and this is the lowest that a search found in this cell. The orbitals with a U have less symmetry than the starting structure, and the atoms were free to follow.", "Its band edges weren't searched for again with spin–orbit coupling, so its gap with that may be too wide."]}, "run_times": {"relaxation_and_ground_state": ["The learned potential PET-OMat, first guess at the structure, which DFT may not use (10 atoms): 14 s on 4 vCPUs (Intel Xeon).", "Our DFT code, r²SCAN+U+rVV10 single point, 2 runs (10 atoms, 3×3×3 k-mesh, spin-polarised): 58 s to 1.9 min each on 4 vCPUs (Intel Xeon).", "Our DFT code, r²SCAN+U+rVV10 search for the lowest filling of the orbitals, 3 runs (spin-polarised, light settings): from 74 s (20 atoms, 3 k-points) to 4.1 min (10 atoms, 2×2×2 k-mesh) on 4 vCPUs (Intel Xeon), summing to 7.7 min.", "Our DFT code, r²SCAN+U+rVV10 single point, 11 runs: from 15 s (10 atoms, 16 k-points, light settings) to 51 s (10 atoms, 3×3×3 k-mesh, spin-polarised) on 4 vCPUs (Intel Xeon), summing to 5.5 min.", "Our DFT code, r²SCAN+U+rVV10 single point, 5 runs (20 atoms, spin-polarised, light settings): from 11 s (15 k-points) to 22 s (9 k-points) on 16 vCPUs (Intel Xeon), summing to 80 s.", "Our DFT code, r²SCAN+U+rVV10 relaxation, 6 runs (spin-polarised): from 10 s (10 atoms, 3×3×3 k-mesh, 2 steps) to 72 s (10 atoms, 3×3×3 k-mesh, 9 steps) on 16 vCPUs (Intel Xeon), summing to 4.0 min.", "Our DFT code, r²SCAN+U+rVV10 single point with band energies, 4 runs (20 atoms, spin-polarised): from 46 s (9 k-points, bands at 13 k-points) to 89 s (60 k-points, bands at 21 k-points) on 16 vCPUs, summing to 4.5 min.", "Our DFT code, r²SCAN+U+rVV10+SOC single point with band energies (20 atoms, 9 k-points, bands at 13 k-points): 2.3 min on 16 vCPUs (Intel Xeon).", "Together these used 4.3 vCPU-hours."]}}